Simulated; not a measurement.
{"material": "amorphous Lu₀.₇Al₀.₃O₁.₅ on 4H-SiC", "family": "amorphous insulators on GaN and silicon carbide", "design": {"channel": "4H-SiC", "host": "Lu", "guest": "Al", "share": 0.3, "nitrogen": 0}, "what": "one cell of amorphous Lu₀.₇Al₀.₃O₁.₅", "formula": "Al12Lu28O60", "method": "Quenched from the melt with the learned potential PET-MAD, which also gave the vibrations, and relaxed with its cell in r²SCAN (our DFT code). The gap with vibrations is from one snapshot, so its difference from the gap at rest is noisy. A gap is at Γ. It passes over one filled level for every 20 anions, and up to as many empty ones that are spread over fewer than ten atoms. The optical permittivity is from r²SCAN in VASP.", "check_against_measurements": {"summary": "Barriers for holes were compared with 18 photoemission values from three groups, mostly of simple oxides on GaN. A change of insulator within one group's values was 0.63 eV off, against 1.03 eV for predicting no change, but among the metal oxides alone it was hardly better than predicting no change. Barriers for electrons failed the same check (1.6 eV off, no better than no change), and oxynitrides, the interface's own dipole and the other properties are unchecked.", "properties": {"barrier for holes": {"bar": "missed, with an error in a change of 0.63 eV, where 0.5 was allowed and predicting no change gives 1.03", "least_change_taken_as_resolved": "0.65 eV"}}, "failed": {"barrier for electrons": "an error in a change of 1.63 eV, against a bar of 0.50 and 1.60 for predicting no change"}}, "known_limit": "Against 12 measured cases on GaN and SiC, ten of this method's conduction edges were within about 0.8 eV, as often high as low. MgO's was about 3 eV too low, and that of an oxide of Al and Ti 1.5 eV too high. So a change in the barrier for electrons between insulators was no better than predicting none.", "caveats": ["By our own rule, a cell is partly crystallised if its cations' strongest Bragg peak is over half a perfect crystal's. Glassy ones have 0.15 to 0.4 of it, and some lie between.", "The hybrid's gaps of these glasses can miss those of real films by about 2 eV either way. Silica's is 9.9 eV against a measured 8.9 (Afanas'ev and Stesmans, 2000), and MgO's barriers on GaN are 2.3 eV for holes and 0.1 for electrons, against a measured 1.2 and 2.8 (Supardan and colleagues, 2019)."], "quench_ps": 14.1, "partly_crystallised": false, "density_g_cm3": 7.593, "optical_permittivity_zz": 3.377, "gap_ev": {"r2scan": 3.823, "hse06": 4.947, "dielectric_dependent_pbe0": 6.116, "dielectric_dependent_pbe0_with_vibrations": 5.877}, "cations": {"Al": {"anions_around": 4.167, "median_bond_angstrom": 1.779}, "Lu": {"anions_around": 6.179, "median_bond_angstrom": 2.243}}, "largest_force_left_ev_angstrom": 0.017, "structure_from_learned_potential": {"lattice_angstrom": [[11.074, 0.0, 0.0], [0.0, 11.074, 0.0], [0.0, 0.0, 11.074]], "sites_fractional": [["Al", 0.5948, 0.6692, 0.5447], ["O", 0.892, 0.4761, 0.9463], ["O", 0.3919, 0.0671, 0.0527], ["Lu", 0.0031, 0.3193, 0.5378], ["Al", 0.0435, 0.9221, 0.0973], ["Lu", 0.3049, 0.5522, 0.3969], ["Lu", 0.767, 0.3386, 0.2031], ["Lu", 0.4795, 0.9482, 0.4172], ["O", 0.8603, 0.2009, 0.8816], ["O", 0.1626, 0.6667, 0.3266], ["O", 0.9554, 0.3476, 0.1838], ["Lu", 0.2878, 0.3979, 0.0831], ["O", 0.8764, 0.9464, 0.8538], ["Lu", 0.3206, 0.8992, 0.1503], ["O", 0.1256, 0.8864, 0.227], ["Lu", 0.3174, 0.3911, 0.7679], ["Lu", 0.1204, 0.6768, 0.1407], ["O", 0.2604, 0.0472, 0.5918], ["Al", 0.2046, 0.1491, 0.6993], ["Lu", 0.0626, 0.4917, 0.86], ["O", 0.8681, 0.1797, 0.5615], ["O", 0.2007, 0.2018, 0.1349], ["Lu", 0.563, 0.5793, 0.869], ["O", 0.4233, 0.715, 0.8614], ["Lu", 0.8203, 0.5706, 0.7199], ["Al", 0.1879, 0.9058, 0.6218], ["O", 0.3265, 0.1634, 0.8023], ["O", 0.1858, 0.3435, 0.9163], ["Lu", 0.8078, 0.6852, 0.3477], ["Al", 0.4781, 0.3755, 0.2947], ["Al", 0.3128, 0.6508, 0.9499], ["O", 0.7624, 0.9397, 0.624], ["Lu", 0.0892, 0.6057, 0.5977], ["O", 0.9759, 0.7918, 0.0406], ["Al", 0.348, 0.1539, 0.1785], ["Al", 0.6073, 0.3484, 0.7087], ["O", 0.4616, 0.8368, 0.2588], ["Lu", 0.8106, 0.659, 0.046], ["O", 0.0369, 0.9323, 0.5834], ["O", 0.3747, 0.5008, 0.9476], ["Lu", 0.9198, 0.0485, 0.6863], ["O", 0.1597, 0.4916, 0.1698], ["O", 0.1514, 0.647, 0.9415], ["O", 0.9858, 0.6709, 0.7562], ["O", 0.6267, 0.5909, 0.0506], ["Lu", 0.2011, 0.1318, 0.9481], ["Lu", 0.6972, 0.1849, 0.4596], ["O", 0.5598, 0.9804, 0.8395], ["O", 0.2029, 0.2851, 0.6248], ["O", 0.4476, 0.8888, 0.596], ["O", 0.6655, 0.3472, 0.564], ["O", 0.3687, 0.3616, 0.4076], ["Lu", 0.5514, 0.6659, 0.2071], ["O", 0.726, 0.5761, 0.5436], ["O", 0.7278, 0.7792, 0.1853], ["Lu", 0.5678, 0.1342, 0.9577], ["Al", 0.797, 0.3451, 0.9176], ["O", 0.4258, 0.5179, 0.2425], ["O", 0.872, 0.884, 0.3691], ["O", 0.131, 0.4678, 0.4681], ["O", 0.7503, 0.6898, 0.8634], ["O", 0.9432, 0.0431, 0.0977], ["O", 0.1011, 0.2143, 0.3981], ["O", 0.6241, 0.3293, 0.3396], ["O", 0.2091, 0.769, 0.5394], ["O", 0.9766, 0.4509, 0.6826], ["Lu", 0.0633, 0.8202, 0.4082], ["O", 0.5904, 0.7054, 0.6979], ["Al", 0.7103, 0.4482, 0.4449], ["Al", 0.751, 0.9042, 0.4732], ["O", 0.0864, 0.1005, 0.7862], ["Lu", 0.0219, 0.487, 0.3081], ["O", 0.2236, 0.8478, 0.7622], ["Lu", 0.6903, 0.8574, 0.7854], ["O", 0.712, 0.0359, 0.0369], ["O", 0.3441, 0.0636, 0.3074], ["O", 0.49, 0.452, 0.7288], ["Lu", 0.2862, 0.1995, 0.454], ["O", 0.4989, 0.1288, 0.5136], ["O", 0.9596, 0.6691, 0.4668], ["Lu", 0.013, 0.1842, 0.235], ["O", 0.1621, 0.9487, 0.9982], ["O", 0.6641, 0.0047, 0.3825], ["O", 0.653, 0.7819, 0.4483], ["O", 0.8629, 0.404, 0.4076], ["Lu", 0.7652, 0.9753, 0.2139], ["O", 0.7136, 0.4254, 0.8025], ["O", 0.9284, 0.6195, 0.2063], ["Al", 0.8494, 0.0645, 0.9606], ["O", 0.6933, 0.3007, 0.0314], ["O", 0.5725, 0.2115, 0.7775], ["Lu", 0.0597, 0.8136, 0.8582], ["O", 0.6768, 0.5474, 0.3133], ["O", 0.3135, 0.7206, 0.0928], ["O", 0.4331, 0.2843, 0.1707], ["Lu", 0.463, 0.0601, 0.6918], ["O", 0.8128, 0.1646, 0.2772], ["O", 0.232, 0.5525, 0.7213], ["Lu", 0.3735, 0.7275, 0.6749], ["O", 0.4454, 0.6311, 0.506]]}, "structure_after_r2scan": {"lattice_angstrom": [[10.728, -0.235, -0.15], [-0.235, 11.17, -0.06], [-0.15, -0.06, 11.291]], "sites_fractional": [["Al", 0.5927, 0.6602, 0.5406], ["O", 0.8955, 0.4786, 0.9603], ["O", 0.3959, 0.0826, 0.0561], ["Lu", 0.0094, 0.3205, 0.5372], ["Al", 0.0438, 0.9204, 0.0966], ["Lu", 0.3021, 0.5498, 0.3962], ["Lu", 0.7644, 0.3108, 0.2055], ["Lu", 0.473, 0.9504, 0.4227], ["O", 0.868, 0.2026, 0.9016], ["O", 0.1655, 0.6667, 0.3197], ["O", 0.9555, 0.3387, 0.1905], ["Lu", 0.2905, 0.4096, 0.0866], ["O", 0.8712, 0.9491, 0.8577], ["Lu", 0.3239, 0.9164, 0.1463], ["O", 0.1315, 0.8863, 0.2237], ["Lu", 0.3082, 0.3992, 0.7671], ["Lu", 0.1219, 0.6779, 0.1367], ["O", 0.2655, 0.0474, 0.5951], ["Al", 0.2109, 0.1493, 0.699], ["Lu", 0.059, 0.4933, 0.8636], ["O", 0.8734, 0.1772, 0.5674], ["O", 0.2059, 0.213, 0.1326], ["Lu", 0.5618, 0.5724, 0.8686], ["O", 0.4356, 0.7187, 0.8552], ["Lu", 0.8083, 0.5751, 0.7156], ["Al", 0.1827, 0.9078, 0.6227], ["O", 0.335, 0.1677, 0.8056], ["O", 0.1813, 0.3451, 0.9119], ["Lu", 0.7917, 0.6735, 0.3458], ["Al", 0.4987, 0.4058, 0.2912], ["Al", 0.3186, 0.6621, 0.9441], ["O", 0.759, 0.9284, 0.6255], ["Lu", 0.0828, 0.6084, 0.5985], ["O", 0.9745, 0.7875, 0.0393], ["Al", 0.3591, 0.1726, 0.1804], ["Al", 0.6149, 0.3391, 0.7112], ["O", 0.466, 0.8551, 0.2564], ["Lu", 0.8054, 0.6523, 0.0488], ["O", 0.0295, 0.9315, 0.5792], ["O", 0.3691, 0.5114, 0.9438], ["Lu", 0.9181, 0.0435, 0.6861], ["O", 0.1461, 0.4955, 0.1539], ["O", 0.1527, 0.6575, 0.9371], ["O", 0.9789, 0.6778, 0.7477], ["O", 0.6145, 0.586, 0.0502], ["Lu", 0.2028, 0.141, 0.9467], ["Lu", 0.6993, 0.1794, 0.4636], ["O", 0.5593, 0.9763, 0.8418], ["O", 0.2078, 0.2841, 0.6253], ["O", 0.461, 0.8873, 0.6007], ["O", 0.6686, 0.3423, 0.5683], ["O", 0.3845, 0.3717, 0.4015], ["Lu", 0.523, 0.6792, 0.1852], ["O", 0.7257, 0.5707, 0.532], ["O", 0.7163, 0.7704, 0.1853], ["Lu", 0.5694, 0.1339, 0.9549], ["Al", 0.8002, 0.3442, 0.9258], ["O", 0.4031, 0.5268, 0.2318], ["O", 0.8676, 0.8733, 0.3673], ["O", 0.1302, 0.4718, 0.4685], ["O", 0.7492, 0.6874, 0.8692], ["O", 0.9442, 0.0374, 0.1035], ["O", 0.1109, 0.2176, 0.4003], ["O", 0.6276, 0.3132, 0.3433], ["O", 0.2064, 0.7748, 0.5392], ["O", 0.9758, 0.4533, 0.6833], ["Lu", 0.0636, 0.8142, 0.4015], ["O", 0.6053, 0.6861, 0.693], ["Al", 0.7058, 0.4356, 0.4458], ["Al", 0.7515, 0.8954, 0.4753], ["O", 0.09, 0.0974, 0.7832], ["Lu", 0.018, 0.49, 0.3048], ["O", 0.2223, 0.8515, 0.7602], ["Lu", 0.6841, 0.8511, 0.7866], ["O", 0.7079, 0.0363, 0.0457], ["O", 0.3499, 0.0787, 0.3041], ["O", 0.4926, 0.4338, 0.7358], ["Lu", 0.3055, 0.2083, 0.4566], ["O", 0.4992, 0.1279, 0.5168], ["O", 0.9579, 0.6625, 0.4557], ["Lu", 0.0244, 0.181, 0.2372], ["O", 0.1621, 0.9548, 0.998], ["O", 0.6636, 0.9981, 0.3917], ["O", 0.6479, 0.7726, 0.4465], ["O", 0.861, 0.4012, 0.4049], ["Lu", 0.755, 0.965, 0.2192], ["O", 0.7226, 0.422, 0.8063], ["O", 0.9195, 0.6184, 0.2087], ["Al", 0.8485, 0.0627, 0.9684], ["O", 0.6875, 0.297, 0.029], ["O", 0.5924, 0.2, 0.7737], ["Lu", 0.0568, 0.8165, 0.8586], ["O", 0.6326, 0.5291, 0.3205], ["O", 0.3323, 0.7323, 0.0862], ["O", 0.4453, 0.306, 0.17], ["Lu", 0.4678, 0.058, 0.6947], ["O", 0.8175, 0.1494, 0.2824], ["O", 0.2363, 0.5642, 0.7181], ["Lu", 0.3709, 0.7304, 0.6743], ["O", 0.4341, 0.631, 0.514]]}, "run_times": ["r²SCAN and HSE06 on the channel's crystal in our DFT code (8 atoms): 8 s on 16 vCPUs (Intel Xeon).", "melt, quench and vibrations of the glass with PET-MAD, 6 runs (100 atoms): 756 to 827 s each on 4 vCPUs (Intel Xeon).", "r²SCAN relaxation of the glass in our DFT code, 6 runs (100 atoms): 204 to 992 s each on 16 vCPUs (AMD EPYC, Intel Xeon).", "levels of the glass in our DFT code, once with HSE06 and twice with dielectric-dependent PBE0, 6 runs (100 atoms): 397 to 577 s each on 16 vCPUs (AMD EPYC).", "melt and quench of the insulator on the channel with PET-MAD, 10 runs (280 atoms): 597 to 1,494 s each on 16 vCPUs (AMD EPYC, Intel Xeon).", "r²SCAN relaxation of the stack in our DFT code, 10 runs (376 atoms): 216 to 457 s each on 16 vCPUs (AMD EPYC, Intel Xeon)."]}